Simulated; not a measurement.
{"formula": "AgNi5Te8", "space_group": "F-43m", "property": "Bader charges", "method": {"name": "r²SCAN, with Bader's analysis of the density", "program": "our DFT code", "known_error": "In our tests on over 100 crystals, our DFT code's and VASP's mean charges of an element differed by 0.01 e in the median, and by about 0.3 e at most, in perchlorates, where our DFT code's match a calculation with all the electrons."}, "notes": ["Sites are numbered by element in the order of the structure's list, and are given only where an element's atoms differ by 0.05 e or more.", "A Bader charge is not an oxidation state: in a salt it's usually smaller, and in an alloy it also counts how the atoms share the space.", "Our own script averages the atoms' charges, and gives any maximum of the density on a bond between two like atoms of a non-metal or metalloid to those atoms.", "Electrons between the atoms, as in an electride, count as an atom's unless the density has a maximum there.", "The values leave out spin–orbit coupling."], "values": {"mean_charges_e": {"Ag": 0.0, "Ni": 0.11, "Te": -0.07}, "charges_of_unlike_sites_e": {"Ni1": 0.07, "Ni2": 0.13, "Te1": -0.12, "Te2": -0.02}, "mean_basin_volumes_Å3": {"Ag": 23.2, "Ni": 13.5, "Te": 28.8}}, "structure": {"cell": {"a": 10.871}, "sites": [["Ag", "4a", 0, 0, 0], ["Ni", "4c", 0.25, 0.25, 0.25], ["Ni", "16e", 0.6244, 0.6244, 0.6244], ["Te", "16e", 0.3836, 0.3836, 0.3836], ["Te", "16e", 0.8593, 0.8593, 0.8593]], "relaxed_in": "r²SCAN", "starting_structure": "a calculated one from the Alexandria database"}, "ground_state": {"method": "r²SCAN", "program": "our DFT code", "energy_above_hull_meV_per_atom": 38, "magnetic_order": "none"}, "run_times": {"this_property": ["Our DFT code, r²SCAN single point with Bader charges (14 atoms, 7×7×7 k-mesh): 66 s on 4 vCPUs (Intel Xeon)."]}}